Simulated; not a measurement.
{"formula": "LiAg2US4", "space_group": "P2/m", "property": "Bader charges", "method": {"name": "r²SCAN, with Bader's analysis of the density", "program": "our DFT code", "known_error": "In our tests on over 100 crystals, our DFT code's and VASP's mean charges of an element differed by 0.01 e in the median, and by about 0.3 e at most, in perchlorates, where our DFT code's match a calculation with all the electrons."}, "notes": ["A Bader charge is not an oxidation state: in a salt it's usually smaller, and in an alloy it also counts how the atoms share the space.", "Our own script averages the atoms' charges, and gives any maximum of the density on a bond between two like atoms of a non-metal or metalloid to those atoms.", "The values leave out spin–orbit coupling.", "The remaining notes are on the crystal's structure and ground state.", "A partly filled 5f shell has several states in r²SCAN, and a calculation can end in one that is up to 0.1 eV per atom above the lowest, with another gap and another ranking of the magnetic orders.", "The ground state's moments on uranium are the spins alone, without the orbital moments that spin–orbit coupling brings. The real moments on uranium, and their order, may be quite different, or they may vanish.", "r²SCAN puts the filled 5f levels of uranium too high and the empty ones too low, so the real gap may be much wider than r²SCAN's.", "The ground state's two gaps alone don't show whether spin–orbit coupling has inverted the bands.", "With spin–orbit coupling a gap in r²SCAN is usually too narrow, unless the bands are inverted, so it needn't be nearer the real one than the gap without.", "r²SCAN can choose the wrong magnetic order, or give one to a crystal that really has none."], "values": {"mean_charges_e": {"Li": 0.9, "Ag": 0.51, "U": 2.14, "S": -1.02}, "mean_basin_volumes_Å3": {"Li": 3.8, "Ag": 18.4, "U": 18.3, "S": 25.0}}, "structure": {"cell": {"a": 6.313, "b": 4.037, "c": 6.53, "beta": 107.36}, "sites": [["Li", "1a", 0, 0, 0], ["Ag", "1e", 0.5, 0.5, 0], ["Ag", "1g", 0.5, 0, 0.5], ["U", "1f", 0, 0.5, 0.5], ["S", "2m", 0.2289, 0, 0.7387], ["S", "2n", 0.2373, 0.5, 0.2449]], "relaxed_in": "r²SCAN", "starting_structure": "a calculated one from the Alexandria database"}, "ground_state": {"method": "r²SCAN", "program": "our DFT code", "energy_above_hull_meV_per_atom": 25, "magnetic_order": "antiferromagnetic"}, "run_times": {"this_property": ["Our DFT code, r²SCAN single point with Bader charges (16 atoms, 294 k-points, spin-polarised): 81 s on 16 vCPUs (Intel Xeon)."]}}